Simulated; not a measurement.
{"formula": "MoS2", "space_group": "R3m", "property": "phonon-limited carrier mobility", "of": {"carriers": "holes"}, "method": {"name": "Iterated Boltzmann equation with all phonons and electron–phonon matrix elements in PBEsol at the structure given, dipoles and quadrupoles included, on bands that our own script fitted to HSE06's, without spin–orbit coupling", "program": "ABINIT 10.8.3, and our DFT code for HSE06's bands", "known_error": "It leaves out defects, dopants and two-phonon scattering, and in our tests on ten mobilities it gave 0.7 to 3.2 times the measured value, and typically 1.7 times. None of those ten was across layers, where GaSe's electrons got 5 to 6.5 times their measured mobility."}, "notes": ["The conductivity mass is the harmonic mean over three axes.", "Values without an axis are means over directions."], "caution": "Some of these results are doubtful; see the notes after them.", "values": {"drift_mobility_300K_cm2_per_V_s": 340, "drift_mobility_by_axis_300K_cm2_per_V_s": {"a": 410, "c": 200}, "weighted_mobility_300K_cm2_per_V_s": 200, "diffusion_coefficient_300K_cm2_per_s": 8.8, "momentum_relaxation_time_300K_fs": 140, "acoustic_branches_share_of_resistance_to_nearest_5_percent": null, "conductivity_mass_300K_in_electron_masses": 0.71, "conductivity_mass_by_axis_300K_in_electron_masses": {"a": 0.66, "c": 0.83}, "density_of_states_mass_of_all_valleys_300K_in_electron_masses": 0.7, "effective_density_of_states_300K_1e19_per_cm3": 1.5, "modelled_seebeck_coefficient_at_1e18_per_cm3_300K_microvolt_per_K": 410, "modelled_highest_power_factor_300K_microwatt_per_cm_K2": 25, "electronic_permittivity": 10.8, "static_permittivity": 11.0}, "structure": {"cell": {"a": 3.175, "c": 18.585}, "sites": [["Mo", "3a", 0, 0, 0], ["S", "3a", 0, 0, 0.2497], ["S", "3a", 0, 0, 0.417]], "relaxed_in": "r²SCAN+rVV10", "starting_structure": "a measured one from the Crystallography Open Database"}, "ground_state": {"method": "r²SCAN+rVV10", "program": "our DFT code", "energy_above_hull_meV_per_atom": 0, "magnetic_order": "none"}, "notes_on_the_results": {"notes": ["The mobility isn't shown to be converged with the carriers' mesh of wavevectors.", "The holes lie in one valley at the zone-boundary point k = (0, 0, 1.5) in the cell's reciprocal vectors.", "The acoustic phonons (the three lowest branches) cause about 65% of the resistance, as found by a run with them alone.", "The permittivities are PBEsol's, with its gap widened by 0.60 eV, as much as HSE06 widens it between PBEsol's edges. The atoms' motion adds next to nothing to the permittivity, so the optical phonons set up almost no electric field.", "The Seebeck coefficient and the power factor are from a model with these carriers alone, in which the conductivity is a power of the energy, fitted to the Boltzmann equation's solution. The power factor is the highest within the doping that the model covers, at about 2 × 10¹⁹ per cm³. The model leaves out scattering by dopants, screening by their carriers, and phonon drag. In our tests on 19 samples of seven crystals, within the doping that it covers, it gave 0.3 to 1.4 times the measured Seebeck coefficients, and typically 0.8 times. It gave 1.2 to 6 times four measured power factors.", "With PBEsol's own bands (conductivity mass 0.79 mₑ) and electronic permittivity (12.3), the mobility would be about 0.84 times as high. With a third as many wavevectors for the carriers, the mobility is 27% higher, so the value isn't converged. That is for the mean. The coarser mesh gives 500 in the basal plane and 300 along c, so the mobility isn't converged along c. That coarser mesh, or one like it, gave the acoustic phonons' share and the values on PBEsol's own bands, which may be far off, so the share isn't among the values.", "The phonon that bends the layers is hard to interpolate, and its speed wasn't corrected, so the scattering by it may be wrong.", "The remaining notes are on the crystal's structure and ground state.", "At its size, the gap in r²SCAN+rVV10 is typically 20 to 40% too narrow, by our tests, and can be under half the real one."]}, "run_times": {"this_property": ["ABINIT, PBEsol search for band valleys with its ground state (3 atoms): 1.9 min on 32 vCPUs (Intel Xeon).", "ABINIT, PBEsol DFPT electron–phonon coupling with its ground state and iterative Boltzmann mobilities (3 atoms, 5×5×5 q-mesh, k-meshes up to 52×52×52 near the band edge): 2.7 h on 60 vCPUs (AMD EPYC)."]}}